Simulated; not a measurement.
{"subject": "a clean grain boundary", "material": "Al (fcc)", "boundary": "Σ31 (7-32)[11-2] symmetric tilt boundary", "method": "Plane-wave PAW DFT in our DFT code, at 0 K, without vibrations or spin–orbit coupling. The cell is a periodic bicrystal of 108 atoms, with two equivalent boundaries about 14 Å apart. r²SCAN relaxed its atoms (to 0.01 eV/Å, from a shaken start in place of the program's test for saddles) and its third vector, with the other two held at r²SCAN's bulk lattice. The boundary's energy is the bicrystal's excess over the perfect crystal, on the same k-points in the plane. The work of separation is the energy to part one boundary into two faces in the same repeat, so it has no plastic work and no larger reconstruction. The faces are as the cut leaves them, and may keep part of the boundary. r²SCAN relaxed the faces on a coarser mesh, and their energy is on the bicrystal's. The values in PBEsol and RPBE are single points on r²SCAN's structures, scaled evenly to each method's own bulk volume. The bicrystal's mesh has 68 k-points, a Gaussian smearing of 0.15 eV is extrapolated to none, and the smooth cutoff's middle is 450 eV in r²SCAN, 450 eV in PBEsol and 450 eV in RPBE. The search for lower electronic states was on for these energies.", "search": "Potentials only proposed the structures. 1,002 trials, many with annealing, varied the grains' slide and the boundary's number of atoms, in repeats of up to 2 coincidence cells. Most ran on the learned potential NEP89, and the learned potential PET-MAD ranked the best. The first two searches, which were independent, ended on the same energy. r²SCAN relaxed 4 candidates, and this is the lowest that ended soundly, or the simplest within 0.003 J/m² plus 0.7% of it. The cut is the weakest that the potential found among 88 flat and wavy ones, with the two weakest compared in r²SCAN.", "lab_check": "This sort missed its lab check, of clean boundaries in metals. The median of three of our higher-energy boundaries stood for a polycrystal. The energies were measured hot, and ours are at 0 K. Works of separation are unchecked.", "our_tests": "These are of samples from all our crystals. Of 62 boundaries searched again, about three times as long and from other seeds, 4 fell by 3 to 5% in energy and no other by over 1%. In 30, grains 1.7 times as thick changed the energy by 1.3% on average (at most 6.5%), and the excess volume by 0.03 Å (10% of its mean). Relaxing 13 again, with no symmetry and the program's own tolerances and test for saddles, left 12 within 0.5%, while one grain of the other transformed. On six, VASP's r²SCAN was within 3% of our DFT code's in the work of separation, and in the energy within 4%, or 0.003 J/m² for a twin of 0.02.", "geometry": {"relation": "The upper grain is the lower one turned by 180° about the boundary's normal.", "disorientation_deg": 52.2, "lower_grain's_directions": {"x": "[11-2]", "y": "[285]"}, "r²SCAN_lattice_constants_A": [3.995, 3.995, 3.995], "in_series": ["symmetric tilt about [11-2], at 52.2° (the tilt angle, which is 0° on (1-10))"]}, "boundary_energy_J_m2": {"r²SCAN": 0.572, "PBEsol": 0.477, "RPBE": 0.424}, "work_of_separation_J_m2": {"r²SCAN": 1.67, "PBEsol": 1.83, "RPBE": 1.37}, "agreement": "The methods agree on the sign of the boundary's energy, and span 26% of r²SCAN's value. The methods agree on the sign of the work of separation, and span 28% of r²SCAN's value.", "r²SCAN_plain_faces": {"about": "r²SCAN relaxed the perfect crystal's slab, 14 Å thick or more and in its smallest repeat, at the flat cut on this plane that the potential found weakest. Where the grains' planes differ, it's the mean of their two slabs. The work to those faces is the work of that cleaving less the boundary's energy.", "work_of_cleaving_the_perfect_crystal_J_m2": 2.24, "work_of_separation_to_those_faces_J_m2": 1.67}, "r²SCAN_form": {"about": "A bond joins atoms within 3.41 Å. An atom is disturbed if its nearest shells, of twelve or more atoms, lie, as a root mean square, over a tenth of the shortest bond from their places in either grain. A hole's radius is the distance from its middle to the nearest nucleus. Counts are for one boundary.", "excess_volume_A3_per_A2": 0.3, "repeat_in_coincidence_cells": 1, "repeat's_area_A2": 62.8, "the_boundary's_plane_is": "a mirror", "disturbed_atoms_per_nm2": 23.9, "net_bonds_missing_per_nm2": 11.1, "bonds_cut_in_separation_per_nm2": 44.6, "shortest_distances_A": {"bicrystal": {"Al–Al": 2.54}, "bulk": {"Al–Al": 2.82}}, "roomiest_hole's_radius_A": {"bicrystal": 2.34, "bulk": 2.0}}, "r²SCAN_sites": {"about": "The 12 most disturbed of the boundary's unlike sites, and then the bulk's.", "columns": ["element", "height_over_the_boundary_A", "in_each_repeat", "bonds", "shortest_bond_A", "mean_bond_A", "voronoi_volume_A3"], "rows": [["Al", 0.0, 1, 12, 2.76, 3.05, 19.9], ["Al", 0.0, 1, 10, 2.66, 2.75, 16.1], ["Al", 0.0, 1, 12, 2.86, 2.93, 18.1], ["Al", 0.0, 1, 12, 2.81, 2.88, 17.2], ["Al", 0.0, 1, 12, 2.75, 2.84, 16.5], ["Al", 1.27, 2, 11, 2.54, 2.78, 15.6], ["Al", 1.41, 2, 11, 2.75, 2.86, 17.4], ["Al", 1.94, 2, 11, 2.66, 2.87, 17.3], ["Al", 1.35, 2, 11, 2.71, 2.83, 16.7], ["Al", 1.32, 2, 11, 2.64, 2.8, 16.2], ["Al", 3.23, 2, 11, 2.65, 2.81, 16.3], ["Al", 2.69, 2, 12, 2.73, 2.9, 17.1], ["Al", "bulk", null, 12, 2.82, 2.82, 15.9]]}, "r²SCAN_other_forms": [{"repeat_in_coincidence_cells": 2, "boundary_energy_J_m2": 0.589, "excess_volume_A3_per_A2": 0.35}, {"repeat_in_coincidence_cells": 1, "boundary_energy_J_m2": 0.596, "excess_volume_A3_per_A2": 0.31}], "r²SCAN_structure": {"about": "The relaxed bicrystal, in Cartesian Å. One boundary lies at z = 14.00, and the other at about 0.", "cell": [[4.892, 0.0, 0.0], [-1.631, 12.841, 0.0], [0.0, 0.0, 27.992]], "atoms": ["Al 0.02 11.24 0.00", "Al 0.88 1.04 0.00", "Al 0.82 8.55 0.00", "Al 1.66 5.82 0.00", "Al 2.70 3.12 0.00", "Al 3.32 0.43 1.27", "Al 2.47 10.58 1.32", "Al 3.27 7.88 1.35", "Al 4.12 5.20 1.41", "Al -0.05 2.60 1.94", "Al -0.77 12.60 2.37", "Al 0.02 9.90 2.46", "Al 0.83 7.22 2.54", "Al 1.68 4.58 2.69", "Al 2.39 1.95 3.23", "Al 1.65 11.96 3.61", "Al 2.46 9.27 3.74", "Al 3.28 6.61 3.86", "Al 4.07 4.00 4.15", "Al -0.03 1.28 4.48", "Al -0.80 11.34 4.80", "Al 0.01 8.65 4.96", "Al 0.83 6.01 5.14", "Al 1.61 3.38 5.44", "Al 2.43 0.64 5.74", "Al 1.64 10.72 6.05", "Al 2.45 8.04 6.25", "Al 3.26 5.41 6.47", "Al 4.06 2.74 6.71", "Al 0.00 0.00 7.00", "Al -0.80 10.10 7.29", "Al 0.00 7.43 7.52", "Al 0.81 4.80 7.75", "Al 1.62 2.13 7.94", "Al 0.83 12.20 8.26", "Al 1.65 9.46 8.56", "Al 2.43 6.83 8.86", "Al 3.25 4.19 9.03", "Al 4.06 1.50 9.20", "Al 3.29 11.56 9.51", "Al -0.81 8.84 9.84", "Al -0.01 6.23 10.14", "Al 0.80 3.58 10.26", "Al 1.61 0.88 10.39", "Al 0.87 10.89 10.77", "Al 1.58 8.27 11.31", "Al 2.43 5.62 11.45", "Al 3.24 2.94 11.54", "Al 4.04 0.24 11.63", "Al 3.31 10.24 12.06", "Al -0.86 7.64 12.59", "Al -0.01 4.96 12.64", "Al 0.80 2.27 12.68", "Al -0.05 12.41 12.73", "Al 3.24 1.60 14.00", "Al 2.38 11.80 14.00", "Al 2.44 4.29 14.00", "Al 1.60 7.02 14.00", "Al 0.56 9.72 14.00", "Al -0.05 12.41 15.27", "Al 0.80 2.27 15.31", "Al -0.01 4.96 15.35", "Al -0.86 7.64 15.40", "Al 3.31 10.24 15.93", "Al 4.04 0.24 16.36", "Al 3.24 2.94 16.45", "Al 2.43 5.62 16.54", "Al 1.58 8.27 16.69", "Al 0.87 10.89 17.22", "Al 1.61 0.88 17.60", "Al 0.80 3.58 17.73", "Al -0.01 6.23 17.86", "Al -0.81 8.84 18.15", "Al 3.29 11.56 18.48", "Al 4.06 1.50 18.79", "Al 3.25 4.19 18.96", "Al 2.43 6.83 19.13", "Al 1.65 9.46 19.43", "Al 0.83 12.20 19.73", "Al 1.62 2.13 20.05", "Al 0.81 4.80 20.24", "Al 0.00 7.43 20.47", "Al -0.80 10.10 20.71", "Al 0.00 0.00 20.99", "Al 4.06 2.74 21.28", "Al 3.26 5.41 21.52", "Al 2.45 8.04 21.74", "Al 1.64 10.72 21.94", "Al 2.43 0.64 22.25", "Al 1.61 3.38 22.56", "Al 0.83 6.01 22.85", "Al 0.01 8.65 23.03", "Al -0.80 11.34 23.19", "Al -0.03 1.28 23.51", "Al 4.07 4.00 23.84", "Al 3.28 6.61 24.13", "Al 2.46 9.27 24.26", "Al 1.65 11.96 24.38", "Al 2.39 1.95 24.76", "Al 1.68 4.58 25.30", "Al 0.83 7.22 25.45", "Al 0.02 9.90 25.53", "Al -0.77 12.60 25.63", "Al -0.05 2.60 26.05", "Al 4.12 5.20 26.58", "Al 3.27 7.88 26.64", "Al 2.47 10.58 26.67", "Al 3.32 0.43 26.72"]}, "run_times": ["search for the boundary's low forms, on the learned potential NEP89 (in LAMMPS) and the learned potential PET-MAD, 2 runs: 500 to 579 s each on 16 vCPUs (AMD EPYC, Intel Xeon).", "r²SCAN relaxation of the bulk, in our DFT code (1 atoms): 8 s on 16 vCPUs (AMD EPYC).", "r²SCAN relaxation of one form of the boundary, with single points of it and of the perfect crystal, in our DFT code, 3 runs (108 atoms): 153 to 272 s each on 16 vCPUs (AMD EPYC, Intel Xeon 6975P-C).", "r²SCAN relaxation of one form of the boundary, with single points of it and of the perfect crystal, in our DFT code (212 atoms): 146 s on 32 vCPUs (AMD EPYC).", "r²SCAN single points of the bicrystal and the perfect crystal, in our DFT code, 3 runs (108 to 212 atoms): 197 to 385 s each on 32 vCPUs (AMD EPYC 9755, Intel Xeon).", "search for the weakest cut, on the learned potential PET-MAD (108 atoms): 164 s on 16 vCPUs (AMD EPYC).", "r²SCAN relaxation and single point of the cleaved cell, in our DFT code, 2 runs (108 atoms): 275 to 305 s each on 32 vCPUs (AMD EPYC 9755).", "PBEsol relaxation of the bulk, in our DFT code (1 atoms): 8 s on 16 vCPUs (AMD EPYC).", "PBEsol single points of the bicrystal and the perfect crystal, in our DFT code (108 atoms): 287 s on 16 vCPUs (Intel Xeon).", "PBEsol single point of the cleaved cell, in our DFT code (108 atoms): 238 s on 32 vCPUs (AMD EPYC 9755).", "RPBE relaxation of the bulk, in our DFT code (1 atoms): 9 s on 16 vCPUs (AMD EPYC).", "RPBE single points of the bicrystal and the perfect crystal, in our DFT code (108 atoms): 155 s on 16 vCPUs (Intel Xeon 6975P-C).", "RPBE single point of the cleaved cell, in our DFT code (108 atoms): 168 s on 32 vCPUs (AMD EPYC 9755).", "search for the perfect crystal's weakest flat cut, on the learned potential PET-MAD (56 atoms): 26 s on 8 vCPUs (AMD EPYC).", "r²SCAN relaxation and single point of the cleaved cell, in our DFT code (56 atoms): 100 s on 16 vCPUs (Intel Xeon 6975P-C)."]}